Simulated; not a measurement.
{"formula": "NaCuSe", "space_group": "P4/nmm", "property": "large polarons", "method": {"name": "r²SCAN, by Fröhlich's model and Feynman's solution of it, from the band masses, the Born charges and the vibrations at Γ", "program": "dft", "known_error": "In our tests on six simple semiconductors and halides, the electrons' coupling lay within 20% of the value that follows from measurements in five (listed by Devreese, arXiv:cond-mat/0004497) and was half of it in CuCl (whose measured phonon we took from memory), and holes, edges of d or f bands and compounds of Pb, Bi or Po weren't tested."}, "notes": ["Spin–orbit coupling is left out. Where an edge is made of the levels of Se, other than s levels, it can change that carrier's mass severalfold, and the other values change with the mass.", "Masses are in electron masses, at the polar phonons' energy from each band edge, and α is the Fröhlich coupling. The model leaves out short-range forces, which can trap a carrier whatever its α.", "The remaining notes are on the crystal's structure and ground state.", "A real form can lie above another if it is made at high pressure or temperature. DFT can also misrank two forms, as r²SCAN puts rutile above anatase, and hcp Co above bcc.", "r²SCAN puts Cu's and Ag's filled d levels too high, so such a compound's gap is typically 0.6 to 1.1 eV too narrow, and can close."], "caution": "Some of these results are doubtful; see the notes after them.", "structure": {"origin_choice": 2, "cell": {"a": 4.053, "c": 6.826}, "sites": [["Na", "2c", 0.25, 0.25, 0.338], ["Cu", "2a", 0.75, 0.25, 0], ["Se", "2c", 0.25, 0.25, 0.7772]], "relaxed_in": "r²SCAN", "starting_structure": "a measured one from the Crystallography Open Database"}, "values": {"electron_frohlich_coupling": 0.625, "electron_polaron_binding_meV": 14, "electron_polaron_mass_m_e": 0.13, "hole_frohlich_coupling": 1.59, "hole_polaron_binding_meV": 35, "hole_polaron_mass_m_e": 0.96, "mean_longitudinal_polar_phonon_meV": 21}, "ground_state": {"method": "r²SCAN", "program": "dft", "energy_above_hull_meV_per_atom": 41, "magnetic_order": "none"}, "notes_on_the_results": {"notes": ["ε∞ is 7.16 and ε₀ is 14.5, and 1/ε∞ − 1/ε₀, as a mean over directions, is 0.0710. The longitudinal polar modes that screen most lie between 12 and 25 meV.", "Electrons, at Γ: the conductivity mass is 0.12, and α uses ⟨√m⟩² = 0.12. Summed over the polar modes, α is 0.63, and with a mean phonon of 22 meV the length √(ħ/2mω) is 38.5 Å. The polaron is bound by 13.5 meV, and its mass is 0.13.", "Holes, at Γ: the conductivity mass is 0.67, and α uses ⟨√m⟩² = 0.77, over 2 bands. Summed over the polar modes, α is 1.59, and with a mean phonon of 22 meV the length √(ħ/2mω) is 15.1 Å. The polaron is bound by 35.2 meV, and its mass is 0.96. With the band's anisotropy, the coupling is taken to add to the polaron's mass as α = 1.87 would in a round band. The bands' mixing, which is left out, would make the polaron heavier. By direction and band, the masses run from about 0.12 to 4.3 or more, so one mass stands for them only roughly.", "With so narrow a calculated gap, ε∞ and a light band's mass can be far off, and the polarons' values with them.", "The remaining notes are on the crystal's structure and ground state.", "Another structure of this formula, one built by analogy with a form of KCuSe, in space group P6_3/mmc, lies 16 meV per atom below the crystal."]}, "run_times": {"this_property": ["r²SCAN DFPT Γ-point phonons, permittivity and Born charges with their ground state (6 atoms, 384 k-points, further k-points of its own for the field's response): 36 s on 16 vCPUs (AMD EPYC).", "r²SCAN single point with band energies, 3 runs (6 atoms, 192 k-points): from 5 s (bands at 5 k-points) to 8 s (bands at 49 k-points) on 4 vCPUs (AMD EPYC), summing to 19 s.", "Together these used 11 vCPU-minutes."]}}